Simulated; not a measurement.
{"film": "amorphous SiOCN with 11% H", "guest": "Li", "charge": "+1", "method": "Plane-wave PAW DFT in our DFT code, at Γ, in fixed periodic cells with one added atom of the guest. Many starts were proposed by a learned potential, and r²SCAN found every structure here, with a cutoff of 330 eV, coarse grids and a held total spin. Energies are single points at those structures, with a free spin and the program's search for lower electronic states, in r²SCAN, r²SCAN+rVV10 and PBEsol at 570 eV, and in HSE06 and DD-PBE0 at 510 eV. (The cutoffs are smooth, and the program's warnings quote their upper ends, 10% higher.) Another method may prefer another site, spin or path than r²SCAN's. DD-PBE0 is PBE0 with 1/ε∞ of exact exchange, here 0.36. A full shell with a wide gap was tested for a magnetic state only in r²SCAN. There is no spin–orbit coupling, and no thermal or zero-point term. A cell's highest filled and lowest empty Kohn–Sham levels are given where they lie at the guest, shifted for its images, which can put them outside the gap.", "cells": "The film is modelled by 5 periodic cells, with no surface, which were chosen from 12 for a low energy and a wide gap. Each was built from chosen groups, with no dangling bond, by Wooten, Winer and Weaire's bond switching on our own rough springs, at a chosen 2.25 g/cm³, so its chemistry is assumed, and a deposited film has more defects. The learned potential PET-MAD-S 1.6 then relaxed each, with or without a brief anneal, and kept whichever of 40 or more local disturbances lowered it, and r²SCAN+rVV10 relaxed it to zero stress. This record uses 3 of them.", "check_against_measurements": "This film and charge haven't been checked. In the method's main check, which it missed, singly charged ions' barriers in SiO₂ and As₂Se₃ were about a quarter too low. Six looser comparisons were from 56% too low to 31% too high, and four disputed or doubtful measurements were missed by factors of 2 to 9.", "known_errors": "Cells' barriers scatter by a median 21% of their mean. A missed chain leaves a barrier too high, and a missed site too low. Searched twice as hard from another seed, 11 barriers under 2.8 eV moved by a mean of 7% (37% at worst). Higher ones are usually too high: 11 moved by a mean of 12% (39% at worst), mostly downwards. The RPA, at r²SCAN's structures, differed from 113 full shells' barriers by a mean of 4%, and VASP's r²SCAN from 14 barriers by 1%. In cells four times as large, 9 barriers at charge +1 moved by a mean of 1.4%, and 3 other saddles weren't found again. Real films have rarer and deeper traps, and other defects, than a few small cells do.", "film_alone": {"atoms_in_a_cell": {"Si": 40, "O": 40, "N": 18, "C": 10, "H": 14}, "density_g_per_cm3": 2.35, "r²SCAN_permittivity_at_Γ_as_a_median_of_three_cells": {"static": 4.79, "optical": 2.75}, "gap_at_Γ_eV": {"r²SCAN": 4.75, "r²SCAN+rVV10": 4.66, "PBEsol": 4.15, "HSE06": 5.63, "DD-PBE0": 7.36}}, "definitions": "A cell's barrier is the highest top on the lowest chain of hops found that takes the guest from its lowest site to a site at least 10 Å away, and counts from the lowest site. The search, in r²SCAN, pulled the guest from the low sites in many directions, ran elastic bands between some of them, converged the saddles that mattered, and relaxed to both sides of each. The other methods were run only at the first site and r²SCAN's one or two highest tops, so they can miss their own highest. It's that atom's own barrier, with no field and no other defect. The charge is the whole cell's, and the barrier has no correction for its images. The film's strain energy is that of its atoms as they stand, with the guest taken away, over the untouched film. Its lasting change compares the last site with the first, each emptied and relaxed. Two of the film's atoms count as bonded up to 0.33 Å over their covalent radii's sum, unless both are Si, Ge, B or P and they share two or more N, O or C neighbours. A bond is listed as broken or made only if their distance also changes by over 0.5 Å, and a metal's contacts with metals, Si or Ge aren't listed.", "this_charge's_mean_energy_over_the_stablest_at_mid-gap_eV": {"r²SCAN": 0.0, "HSE06": 0.0}, "mean_barrier_eV": {"r²SCAN": 0.89, "r²SCAN+rVV10": 0.89, "PBEsol": 0.84, "HSE06": 0.87, "DD-PBE0": 0.87}, "methods_spread_percent_of_r²SCAN's": 6, "methods_agree_on_the_cells'_order": false, "rates": {"about": "log₁₀ of the rate a second of such a move, from each method's mean barrier, with an assumed prefactor of 10¹³ a second, no field, and the film and the charge unchanged. An error of 0.2 eV is 1.5 powers of ten at 400 °C.", "100 °C": {"r²SCAN": 1.0, "r²SCAN+rVV10": 1.0, "PBEsol": 1.7, "HSE06": 1.2, "DD-PBE0": 1.2, "r²SCAN's_slowest_and_fastest_cells": [-1.0, 2.4]}, "400 °C": {"r²SCAN": 6.3, "r²SCAN+rVV10": 6.3, "PBEsol": 6.7, "HSE06": 6.5, "DD-PBE0": 6.5, "r²SCAN's_slowest_and_fastest_cells": [5.2, 7.1]}}, "by_cell": {"cell 1": {"search": "180 pulls and 8 bands met 34 sites and 8 converged saddles, in 4,210 force calls, of which the last 3,587 gained little or nothing.", "barrier_eV": {"r²SCAN": 0.79, "r²SCAN+rVV10": 0.79, "PBEsol": 0.75, "HSE06": 0.8, "DD-PBE0": 0.83, "RPA on r²SCAN's orbitals, at Γ only, with a screening cutoff of 400 eV": 0.83}, "r²SCAN": {"lowest_site": {"film's_bonds_changed": "none", "neighbours_Å": "O 2.10, O 2.13, O 2.13, O 2.25", "guest's_Bader_charge_e": 0.93, "cell's_moment_μB": 0, "film's_strain_energy_eV": 0.45, "atoms_within_3.6_Å_of_the_guest_xyz": "O -1.19 -0.11 1.73; O -1.83 -0.91 -0.59; O 0.86 -1.94 -0.15; O 1.76 1.23 -0.66; O -0.58 2.22 -1.28; Si -2.57 -0.61 0.86; Si 0.96 2.19 -1.76; Si 2.52 -1.89 0.04; Si -0.22 -3.17 0.19; Si -0.49 -0.51 3.23; Si -1.90 -1.99 -1.86; O -0.64 -1.71 -2.84; O -1.07 -2.88 1.52; O -1.54 2.97 0.93; N 2.87 -1.21 1.58; O 0.59 -1.73 2.99"}, "highest_top": {"distance_from_the_lowest_site_Å": 8.7, "film's_bonds_changed_since_then": "none", "neighbours_Å": "O 1.96, O 2.17", "guest's_Bader_charge_e": 0.94, "cell's_moment_μB": 0, "film's_strain_energy_eV": 0.61, "atoms_within_3.6_Å_of_the_guest_xyz": "O 0.03 1.88 -0.55; O 2.13 0.32 -0.24; Si 1.67 1.86 -0.58; N -0.90 0.88 2.33; H -2.31 -1.26 0.27; O -1.64 0.69 -2.00; H -0.72 0.01 2.83; C -2.96 -0.37 0.25; Si -2.46 0.96 1.55; N 0.15 -0.91 -2.95; Si -1.09 3.13 -0.36; O -1.70 -2.58 -1.51; Si -0.81 0.46 -3.38; Si -3.15 0.17 -1.59; O 2.10 2.79 0.64"}, "hops": [{"top_eV": 0.4, "neighbours_at_the_top_Å": "O 1.93, O 2.09, O 2.37, O 2.38, O 2.46", "next_site_eV": 0.19, "neighbours_there_Å": "O 1.90, O 1.92, O 2.05", "guest_moves_Å": 4.4, "film's_largest_move_Å": 0.2, "lesser_sites_passed": 1}, {"top_eV": 0.53, "neighbours_at_the_top_Å": "O 1.99, O 2.03", "next_site_eV": 0.24, "neighbours_there_Å": "O 1.89, O 2.04, O 2.12", "guest_moves_Å": 2.6, "film's_largest_move_Å": 1.1, "lesser_sites_passed": 1}, {"top_eV": 0.79, "neighbours_at_the_top_Å": "O 1.96, O 2.17", "next_site_eV": 0.61, "neighbours_there_Å": "O 2.00, O 2.03, N 2.23, O 2.41", "guest_moves_Å": 4.3, "film's_largest_move_Å": 0.3, "lesser_sites_passed": 2}, {"top_eV": 0.73, "neighbours_at_the_top_Å": "O 1.89, N 2.10", "next_site_eV": 0.64, "neighbours_there_Å": "O 1.92, N 2.17", "guest_moves_Å": 2.0, "film's_largest_move_Å": 1.0}], "film's_bonds_changed_at_the_end": "none", "lasting_change_in_the_film_eV": 0.0}}, "cell 2": {"search": "174 pulls and 9 bands met 26 sites and 7 converged saddles, in 4,302 force calls, of which the last 3,748 gained little or nothing.", "barrier_eV": {"r²SCAN": 0.84, "r²SCAN+rVV10": 0.86, "PBEsol": 0.8, "HSE06": 0.76, "DD-PBE0": 0.73}, "r²SCAN": {"lowest_site": {"film's_bonds_changed": "none", "neighbours_Å": "O 1.94, O 2.02, O 2.28, O 2.31", "guest's_Bader_charge_e": 0.93, "cell's_moment_μB": 0, "film's_strain_energy_eV": 0.46, "atoms_within_3.6_Å_of_the_guest_xyz": "O -0.11 -1.92 -0.27; O 2.01 0.24 -0.05; O -0.03 -0.31 -2.26; O 0.90 -0.74 1.99; Si 2.13 0.26 1.60; Si -0.26 -1.89 -1.91; O -2.48 -0.39 -1.14; O 1.58 1.75 1.86; Si -0.94 -3.07 0.61; Si 2.94 1.15 -1.07; O -1.34 2.71 1.48; O 2.09 1.24 -2.46; Si 1.34 -2.30 2.23; Si 0.98 0.44 -3.34; O -2.71 2.15 -0.86"}, "highest_top": {"distance_from_the_lowest_site_Å": 1.4, "film's_bonds_changed_since_then": "none", "neighbours_Å": "O 1.69, O 1.71, O 2.00, O 2.48", "guest's_Bader_charge_e": 0.9, "cell's_moment_μB": 0, "film's_strain_energy_eV": 0.87, "atoms_within_3.6_Å_of_the_guest_xyz": "O -1.26 -1.10 -0.30; O 1.13 1.27 0.12; O -0.12 0.20 1.98; Si 1.09 1.28 1.77; O 1.43 -1.65 1.17; O -1.11 0.60 -2.23; Si -1.45 -0.96 -1.93; Si 0.26 -1.36 2.32; Si -2.07 -2.16 0.67; Si 1.93 2.17 -0.98; O -0.24 -1.79 -2.61; N -1.15 -2.31 2.09; O 1.02 2.17 -2.33; O 0.49 2.74 2.03; Si -0.08 1.39 -3.25"}, "hops": [{"top_eV": 0.84, "neighbours_at_the_top_Å": "O 1.69, O 1.71, O 2.00, O 2.48", "next_site_eV": 0.13, "neighbours_there_Å": "O 1.92, O 2.00, O 2.04, O 2.26", "guest_moves_Å": 2.8, "film's_largest_move_Å": 0.2}, {"top_eV": 0.28, "neighbours_at_the_top_Å": "O 2.11, O 2.21, O 2.32", "next_site_eV": 0.13, "neighbours_there_Å": "O 2.09, O 2.17, N 2.25, N 2.30", "guest_moves_Å": 2.8, "film's_largest_move_Å": 0.4}, {"top_eV": 0.43, "neighbours_at_the_top_Å": "O 2.17, O 2.36, O 2.44", "next_site_eV": 0.11, "neighbours_there_Å": "O 2.04, N 2.07, N 2.16, O 2.21", "guest_moves_Å": 2.5, "film's_largest_move_Å": 0.4}, {"top_eV": 0.79, "neighbours_at_the_top_Å": "O 1.83, N 1.84, O 1.93", "next_site_eV": 0.21, "neighbours_there_Å": "O 2.03, O 2.17, O 2.35, N 2.45", "guest_moves_Å": 5.7, "film's_largest_move_Å": 0.4, "lesser_sites_passed": 2}], "film's_bonds_changed_at_the_end": "none", "lasting_change_in_the_film_eV": 0.0}}, "cell 3": {"search": "182 pulls and 11 bands met 46 sites and 34 converged saddles, in 7,261 force calls, of which the last 3,868 gained little or nothing.", "barrier_eV": {"r²SCAN": 1.04, "r²SCAN+rVV10": 1.03, "PBEsol": 0.97, "HSE06": 1.06, "DD-PBE0": 1.07}, "r²SCAN": {"lowest_site": {"film's_bonds_changed": "none", "neighbours_Å": "O 1.98, O 1.98, O 2.08, O 2.34", "guest's_Bader_charge_e": 0.92, "cell's_moment_μB": 0, "film's_strain_energy_eV": 0.48, "atoms_within_3.6_Å_of_the_guest_xyz": "O 1.12 -0.64 1.50; O -1.13 -1.33 -0.93; O -1.65 1.02 -0.74; O 1.92 1.32 0.15; Si -2.22 -0.28 -1.61; Si 2.21 0.61 1.60; N 1.99 -0.96 -2.26; Si -0.54 -2.54 -1.87; Si -1.44 2.60 -1.19; Si 0.97 -2.07 2.33; C 0.35 2.77 -1.78; Si 2.11 2.32 -1.18; O 0.08 -3.06 1.37"}, "highest_top": {"distance_from_the_lowest_site_Å": 6.8, "film's_bonds_changed_since_then": "none", "neighbours_Å": "O 2.09, N 2.20, N 2.49, Si 2.63", "guest's_Bader_charge_e": 0.92, "cell's_moment_μB": 0, "film's_strain_energy_eV": 0.54, "atoms_within_3.6_Å_of_the_guest_xyz": "O 0.42 -0.65 -1.94; N 1.06 0.28 1.90; H -1.88 -1.21 -0.70; C -2.13 -0.28 -1.24; N 2.41 0.47 -0.43; Si 2.38 -0.45 1.03; Si -2.39 1.07 0.24; O -1.34 2.30 0.06; O -2.14 0.23 1.65; Si 2.00 -0.19 -1.95; O 1.93 -1.99 0.70; Si -0.99 -0.56 -2.86; Si 1.40 1.98 2.18; O -0.70 -1.46 3.01; Si 0.69 -0.69 3.30; O 0.00 2.74 2.08; H -3.17 -0.46 -1.51"}, "hops": [{"top_eV": 0.89, "neighbours_at_the_top_Å": "O 1.93, O 2.44", "next_site_eV": 0.42, "neighbours_there_Å": "O 2.00, O 2.04, O 2.08", "guest_moves_Å": 5.0, "film's_largest_move_Å": 0.2, "lesser_sites_passed": 1}, {"top_eV": 0.66, "neighbours_at_the_top_Å": "O 1.95, O 2.22", "next_site_eV": 0.35, "neighbours_there_Å": "O 1.90, O 1.94, N 2.18", "guest_moves_Å": 3.5, "film's_largest_move_Å": 0.3}, {"top_eV": 0.62, "neighbours_at_the_top_Å": "O 2.15, O 2.27, O 2.39", "next_site_eV": 0.39, "neighbours_there_Å": "O 1.92, N 2.03", "guest_moves_Å": 2.8, "film's_largest_move_Å": 0.4}, {"top_eV": 1.04, "neighbours_at_the_top_Å": "O 2.09, N 2.20, N 2.49, Si 2.63", "next_site_eV": 0.57, "neighbours_there_Å": "O 1.92, O 1.98", "guest_moves_Å": 7.3, "film's_largest_move_Å": 0.4, "lesser_sites_passed": 3}, {"top_eV": 0.83, "neighbours_at_the_top_Å": "O 1.91, O 2.48", "next_site_eV": 0.0, "neighbours_there_Å": "O 1.98, O 1.98, O 2.08, O 2.34", "guest_moves_Å": 4.5, "film's_largest_move_Å": 0.2}], "film's_bonds_changed_at_the_end": "none", "lasting_change_in_the_film_eV": 0.0}}}, "run_times": ["further relaxations at one charge, in r²SCAN at the searches' cutoff, in our DFT code, 3 runs (123 atoms): 634 to 813 s each on 8 vCPUs (AMD EPYC).", "a stretch of the search for hops, in r²SCAN at the searches' cutoff, in our DFT code, 7 runs (123 atoms): 1,576 to 7,390 s each on 8 vCPUs (AMD EPYC, Intel Xeon).", "single points in r²SCAN, with the search for lower states, in our DFT code, 9 runs (122 to 123 atoms): 96 to 372 s each on 8 vCPUs (AMD EPYC, Intel Xeon).", "single points in r²SCAN, then r²SCAN+rVV10, then PBEsol, with the search for lower states, in our DFT code, 9 runs (123 atoms): 69 to 153 s each on 8 vCPUs (AMD EPYC, Intel Xeon).", "single points in HSE06, then DD-PBE0, with the search for lower states, in our DFT code, 9 runs (123 atoms): 13 to 27 s each on one H200.", "relaxations of the film with the guest taken out, in r²SCAN at the searches' cutoff, in our DFT code, 3 runs (122 atoms): 120 to 198 s each on 4 vCPUs (AMD EPYC).", "single point with r²SCAN, then the RPA, in our DFT code, 3 runs (123 atoms): 42 to 47 s each on one H200.", "bands that could complete a lower chain, in r²SCAN at the searches' cutoff, in our DFT code (123 atoms): 44 s on one H100."]}